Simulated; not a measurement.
{"formula": "Na2IrO3", "space_group": "C2/m", "property": "relaxed structure and ground state", "method": {"name": "rev-vdW-DF2", "program": "VASP 6.6.1", "in_general": "The crystal is relaxed with density functional theory in VASP, a plane-wave PAW code, using rev-vdW-DF2, a nonlocal van der Waals functional, with spin. DFT starts from a learned potential's guess (PET-MAD or PET-OMat) where that lies near the starting structure, and from the starting structure too where the guess goes far. A few collinear magnetic orders are tried wherever a moment survives, and the relaxation keeps the starting symmetry unless such an order lowers it. All this is at 0 K, for perfectly ordered crystals, without zero-point energy, spin–orbit coupling or a Hubbard U. VASP gives the energies, forces and stresses, and our own optimiser moves the atoms and the cell, with the stress corrected for the finite cutoff.", "caveats": ["The ground state's runs didn't search the filling of the open d or f shell, so a state of lower energy, perhaps with a gap, may have been missed."]}, "caution": "Some of these results are doubtful; see the notes after them.", "structure": {"cell": {"a": 5.495, "b": 9.484, "c": 5.574, "beta": 109.53}, "sites": [["Na", "2a", 0, 0, 0], ["Na", "2d", 0, 0.5, 0.5], ["Na", "4g", 0, 0.3405, 0], ["Ir", "4h", 0, 0.1668, 0.5], ["O", "4i", 0.2045, 0, 0.7082], ["O", "8j", 0.2462, 0.1842, 0.2945]], "relaxed_in": "rev-vdW-DF2", "starting_structure": "a calculated one from the Materials Project", "before_relaxation": {"space_group": "C2/m", "cell": {"a": 5.477, "b": 9.47, "c": 5.533, "beta": 109.67}, "sites": [["Na", "2a", 0, 0, 0], ["Na", "2d", 0, 0.5, 0.5], ["Na", "4g", 0, 0.3405, 0], ["Ir", "4h", 0, 0.1669, 0.5], ["O", "4i", 0.204, 0, 0.709], ["O", "8j", 0.2453, 0.1843, 0.2928]]}}, "values": {"volume_Å3_per_atom": 11.41, "density_g_per_cm3": 6.94, "formation_energy_eV_per_atom": -1.321, "band_gap_eV": 0.0, "magnetic_order": "ferromagnetic", "net_spin_moment_μB_per_formula_unit": 1.0, "largest_atomic_spin_moment_μB": 0.45}, "notes_on_the_results": {"notes": ["Relaxed Na₂IrO₃: space group C2/m, 12 atoms in the primitive cell, 11.41 Å³ per atom, 6.94 g/cm³", "Neighbours: Na1 has 6 O (2 at 2.27 and 4 at 2.47 Å) [NaO₆ octahedron, angles 79 to 101°]. Na2 has 6 O at 2.29 Å [NaO₆ octahedron, angles 81 to 99°]. Na3 has 6 O (2 at 2.29, 2 at 2.41 and 2 at 2.50 Å) [NaO₆ octahedron, angles 78 to 102°]. Ir has 6 O (4 at 2.05 and 2 at 2.06 Å) [IrO₆ octahedron, angles 79 to 95°]. O1 has 2 Ir at 2.06 Å and 4 Na (1 at 2.27, 1 at 2.29 and 2 at 2.41 Å). O2 has 2 Ir at 2.05 Å (101° apart) and 4 Na (2 at 2.29, 1 at 2.47 and 1 at 2.50 Å). The shortest Na–Na distance is 3.03 Å, Na–Ir 3.16 Å and Ir–Ir 3.16 Å.", "Formation energy: −1.321 eV per atom, from bcc Na (space group Im-3m), fcc Ir (space group Fm-3m) and O₂ molecules.", "Magnetism: undecided, since the lowest states are too close to rank with confidence. One has opposed spins and no net moment, and the results here are for another, which is ferromagnetic, with a net moment of 1.00 μB per formula unit (μ₀M = 0.170 T). The moments within atomic spheres, whose radii are about 0.4 of each atom's shortest bond and so grow with it, are Ir 0.45, O1 0.10, O2 0.12 μB.", "This is the lowest state found from 14 collinear starts. On the structure relaxed from parallel spins, rougher runs with fewer k-points give the states these energies in meV per Ir, by the share of Ir–Ir pairs that are opposed: parallel, 0; none at 3.17 Å and all at 5.56 Å, +2.5; 1/3 at 3.17 Å and all at 5.56 Å, +25; 1/3 at 3.17 Å and none at 5.56 Å, +25. With the full k-points, and relaxed only where that promised a gain, the best other state lies 0.7 meV per Ir higher. The list leaves out further states, from +25 up.", "Band gap (rev-vdW-DF2): none, so it is a metal. The density of states at the Fermi level, averaged over about 0.1 eV, is 0.62 per eV per atom. Its spin polarisation is 97%, in favour of the minority spin. It is a half-metal: the majority spin has a gap of 1.80 eV, with the Fermi level 0.07 eV above the gap's lower edge."]}, "run_times": {"this_calculation": ["VASP, rev-vdW-DF2 single point, 10 runs (12 atoms): from 33 s (96 k-points, light settings) to 8.1 min (8×8×8 k-mesh, spin-polarised) on 16 vCPUs, summing to 23 min.", "VASP, rev-vdW-DF2 single point, 13 runs (spin-polarised): from 95 s (24 atoms, 48 k-points, light settings) to 67 min (48 atoms, 128 k-points) on 32 vCPUs, summing to 1.8 h.", "The learned potential PET-OMat, finite-difference Hessian to precondition DFT's relaxation, 2 runs: 11 s (12 atoms) and 21 s (48 atoms) on 4 vCPUs (AMD EPYC).", "VASP, rev-vdW-DF2 relaxation (12 atoms, 160 k-points, spin-polarised, 4 steps): 7.8 min on 16 vCPUs (AMD EPYC).", "VASP, rev-vdW-DF2 relaxation (48 atoms, 40 k-points, spin-polarised, 5 steps): 66 min on 32 vCPUs (AMD EPYC).", "VASP, rev-vdW-DF2 single point with band energies (12 atoms, 8×8×8 k-mesh, bands at 248 k-points, spin-polarised): 11 min on 16 vCPUs (AMD EPYC).", "Together these used 106 vCPU-hours."]}}